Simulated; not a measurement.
{"formula": "AgMn2InSe4", "space_group": "I-42m", "property": "band gap and magnetic moments under pressure", "method": {"name": "r²SCAN+rVV10, from cells of slightly less and more volume with the shape and atoms relaxed, at 0 K", "program": "dft", "known_error": "In our tests of r²SCAN on nine mostly stiff crystals without moments, the gap's dE/d ln V was on average 1.0 eV from the measured one and its dE/dP 7 meV per GPa, though a soft crystal's error per GPa can be many times that, and those tests say nothing of a magnet's slopes."}, "notes": ["The remaining notes are on the crystal's structure and ground state.", "Without a U, the gap in r²SCAN+rVV10 of a compound with moments on an open d shell can be several times too narrow.", "r²SCAN+rVV10 can choose the wrong magnetic order, or give one to a crystal that really has none."], "structure": {"cell": {"a": 5.967, "c": 11.672}, "sites": [["Ag", "2a", 0, 0, 0], ["Mn", "4d", 0, 0.5, 0.25], ["In", "2b", 0, 0, 0.5], ["Se", "8i", 0.2469, 0.2469, 0.368]], "relaxed_in": "r²SCAN+rVV10", "starting_structure": "a guess, made by putting other elements into another crystal's structure, and relaxing or resizing it with learned potentials"}, "values": {"gap_slope_with_pressure_meV_per_GPa": 38.5, "gap_slope_with_log_volume_eV": -2.09, "least_direct_gap_slope_with_log_volume_eV": -2.09, "log_moment_slope_with_log_volume": 0.21, "hydrostatic_bulk_modulus_GPa": 54.3}, "ground_state": {"method": "r²SCAN+rVV10", "program": "dft", "energy_above_hull_meV_per_atom": 13, "band_gap_eV": 1.51, "magnetic_order": "antiferromagnetic"}, "notes_on_the_results": {"notes": ["With 2% less and more volume (steps of 0.02 in ln V), and the shape and atoms relaxed, in the same magnetic order, the pressure changes by +1.14 and −1.04 GPa, which is a bulk modulus of 54.3 GPa. Each 1% of volume changes a by 0.32% and c by 0.36%.", "The r²SCAN+rVV10 gap changes by +44 meV when squeezed and by −40 meV when stretched, so dE/d ln V is −2.09 eV and dE/dP is 38.5 meV per GPa.", "The gap stays direct, so the least direct gap has nearly the same slope.", "The integral of the spin density's size, which is 1.18 μB per atom, changes by −0.44% when squeezed and by +0.42% when stretched, so d ln m/d ln V is 0.21."]}, "run_times": {"this_property": ["r²SCAN+rVV10 relaxation in a fixed cell, 5 runs (8 atoms, 200 k-points, spin-polarised): from 17 s (1 step) to 27 s (3 steps) on 16 vCPUs (AMD EPYC), summing to 1.8 min.", "r²SCAN+rVV10 single point with band energies, 3 runs (8 atoms, 200 k-points, bands at 44 k-points, spin-polarised): 15 to 18 s each on 16 vCPUs (AMD EPYC), summing to 49 s.", "Together these used 42 vCPU-minutes."]}}